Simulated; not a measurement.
{"formula": "RaRu2O6", "space_group": "P-31m", "property": "band gap", "method": {"name": "HSE06, without phonons or spin–orbit coupling", "program": "dft", "known_error": "In our one test on a magnet of a 4d or 5d metal HSE06's gap was about 2 eV wider than the measured one, and in 44 magnetic insulators of 3d metals it missed by 0.7 eV on average."}, "notes": ["HSE06's band edges were sought on its k-mesh, at points where the ground state's bands lie at or near their edges, and where its own levels pointed to a narrower gap. So a place that symmetry doesn't fix is usually taken from those bands, and is only rough.", "Spin–orbit coupling, which is left out, may change this gap.", "Coordinates of k are in the reciprocal axes of the conventional cell.", "The remaining notes are on the crystal's structure and ground state.", "Nearly all the compounds of Ra from which the hull is built are copies of like elements' compounds, so a missing competing phase is likelier than usual.", "The magnetic orders were compared without spin–orbit coupling, which is strong on Ru, and can change which is lowest.", "r²SCAN can choose the wrong magnetic order, or give one to a crystal that really has none."], "caution": "The crystal's structure or ground state is in some doubt; see the notes after the results.", "structure": {"cell": {"a": 5.262, "c": 5.813}, "sites": [["Ra", "1a", 0, 0, 0], ["Ru", "2d", "1/3", "2/3", 0.5], ["O", "6k", 0.3873, 0, 0.3176]], "relaxed_in": "r²SCAN", "starting_structure": "a guess, made by putting other elements into another crystal's structure, with its cell estimated from like compounds, by learned potentials and a fit to DFT's volumes"}, "values": {"band_gap_eV": 2.17, "gap_type": "indirect", "valence_top_at": "near k = (0.34, 0.33, 0.04)", "conduction_bottom_at": "Γ", "least_direct_gap_eV": 2.26, "least_direct_gap_at": "near k = (0.34, 0.33, 0.04)", "band_gap_with_spin_orbit_eV": null}, "ground_state": {"method": "r²SCAN", "program": "dft", "energy_above_hull_meV_per_atom": 0, "band_gap_eV": 0.88, "band_gap_with_spin_orbit_eV": 0.88, "magnetic_order": "antiferromagnetic", "kind_of_order_is_decided_in_this_method": false}, "notes_on_the_results": {"notes": ["HSE06 with spin–orbit coupling isn't set up here for magnets. The change that the coupling makes in r²SCAN would leave a gap of 2.16 eV, but what it does to this partly filled shell there needn't hold in HSE06.", "The remaining notes are on the crystal's structure and ground state.", "The magnetic order is undecided, since the states that were compared may fill their orbitals differently."]}, "run_times": {"this_property": ["HSE06 single point with band energies (9 atoms, 48 k-points, bands at 6 k-points, spin-polarised): 40 s on 16 vCPUs (AMD EPYC)."]}}